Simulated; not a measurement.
{"subject": "Diffusion of one Sn adatom on bare TiN(111), ending in Ti", "series": ["Adatoms on bare TiN(111), ending in Ti, in which the adatom changes", "Sn adatoms on bare faces of compounds and semiconductors, in which the substrate changes"], "substrate": "The cell has Ti₄₈N₃₆O₁₂ and one adatom, in 10.35 × 10.35 Å at 120°, and is 23.7 Å high. The slab was cut from the bulk crystal, with 7 atomic layers, of which 4 are Ti. The lowest 3 are held at the bulk's places. A held layer of O covers its back. Its lattice constants are r²SCAN+rVV10's. This slab's lowest state is magnetic in r²SCAN+rVV10, and more weakly so in RPBE, which wasn't checked against a measurement. In rev-vdW-DF2 the slab's moments of over 0.3 μB are all parallel. The clean slab was relaxed in each semilocal method, also from one random shake, which found nothing lower by over 0.02 eV.", "method": {"rev-vdW-DF2": "Plane-wave PAW in the DFT code, with a cutoff of 510 eV (the middle of a smooth one), 3 × 3 k-points centred on Γ, Gaussian smearing of 0.15 eV extrapolated to zero, and a dipole correction. Spin is collinear, with a free moment. Each site and saddle is converged to 0.03 eV/Å on DFT's own forces, and each saddle's DFT curvature along its path is negative or nearly zero, unless a doubt says otherwise. Forces had an SCF tolerance of 1e-6 eV an atom, which is looser than the default. Each energy had the default, and the program's search for lower electronic states. In a magnetic slab that search keeps the order of the slab's moments.", "r²SCAN+rVV10": "Converged in the same way in the same cell, with a cutoff of 570 eV. Its points began at rev-vdW-DF2's, and it had no search of its own for other sites or paths.", "RPBE": "Converged in the same way in the same cell, with a cutoff of 510 eV. Its points began at rev-vdW-DF2's, and it had no search of its own for other sites or paths.", "search": "The learned potential PET-MAD-S v1.6.0, corrected to this case's 27 rev-vdW-DF2 points, proposed the structures. From 6 unlike places it found 2 sites and traced 2 paths between sites. Exchange with the surface's atoms isn't covered. Every energy here is DFT's, but which sites a saddle joins, and the stability of each point in other directions, rest on that corrected potential.", "left_out": "The energies have no zero-point or thermal part, and no spin–orbit coupling. The cell is neutral, and the surface has no defects but those named."}, "known_errors": ["Against 87 measured barriers on flat faces, mostly of metals, r²SCAN+rVV10's median error is 26% (0.08 eV), more often too high than too low, which misses our mark of 20%. Between cases that share an adatom or a substrate and differ by over 0.1 eV, it has the right order in 169 of 186 pairs, with a mean error of 47% of the mean difference. The measurements have errors too, and those of different laboratories sometimes differ severalfold. Only 9 of them aren't on metals (Ge(001), Si(001), TiO2(110), graphene), and there the median error is 31% (0.09 eV), or 26% in PBEsol.", "Against 26 measured adsorption energies of metal atoms, nearly all on metals, r²SCAN+rVV10's median error is 26% (0.53 eV; always guessing the measured median gives 15%), and it binds too strongly in 21. That misses our mark of 10%.", "A harder search from other starts, begun on another potential, was made for 19 random cases of this sort (4 slower ones, on the less symmetric faces above all, had not ended, and may do worse). It changed 1 of 18 barriers by over 0.03 eV (+0.12 eV), and 3 more had a value in only one of the searches. Rearranged structures are only met by chance, and it met one over 0.1 eV below the usual search's lowest in 4 of those cases. In one its lowest site was 0.1 eV (3%) lower.", "Thicker or wider slabs of this sort weren't tried with an adatom."], "meanings": "An adsorption energy is from the clean slab and the free atom, and is negative where the atom binds. A barrier for hopping is the highest saddle on the lowest route that was found from the adatom's lowest site to a copy of it, less that site's energy. A structure counts as rearranged, and not as a site, if an atom of the slab has left its place, or if the adatom lies over 2 Å below where it would touch the slab from above (by covalent radii).", "doubts": ["Some of these results are doubtful; see the notes after them."], "energies_eV": {"barrier for hopping, in the easiest direction": {"rev-vdW-DF2": 0.122, "r²SCAN+rVV10": 0.122, "RPBE": 0.104}, "adsorption energy": {"rev-vdW-DF2": -4.423, "r²SCAN+rVV10": -4.528, "RPBE": -3.836}}, "agreement_between_methods": ["The barrier for hopping spans 0.018 eV among these 3 methods, or 16% of their mean size.", "The adsorption energy spans 0.692 eV among these 3 methods, or 16% of their mean size.", "They agree on the sign of each energy that more than one of them gives."], "rates_per_second": {"about": "At 25, 100, 250 and 400 °C, for crossing one copy of that saddle from the site that its barrier counts from, by transition-state theory with no tunnelling or recrossing. Every method takes rev-vdW-DF2's prefactors, which treat the adatom alone, on a held slab, as a quantum harmonic oscillator. The prefactors haven't been checked against measurements, and an error of 0.1 eV in a barrier changes a rate 49-fold at 25 °C and 5.6-fold at 400 °C.", "hopping, in the easiest direction": {"prefactor": "1.5e12, 1.5e12, 1.5e12, 1.5e12 (from vibrations of 1.7, 1.7 and 3.5 THz at the site, and 1.9 and 3.5 THz across the saddle)", "note": "The barrier is under 3 kT from 250 °C in rev-vdW-DF2, r²SCAN+rVV10 and RPBE. The motion is then no longer by separate hops, and the rate is only a scale.", "rev-vdW-DF2": "1.3e10, 3.4e10, 1.0e11, 1.9e11", "r²SCAN+rVV10": "1.3e10, 3.4e10, 1.0e11, 1.9e11", "RPBE": "2.7e10, 6.0e10, 1.5e11, 2.5e11", "fastest_over_slowest": "2, 1.8, 1.5, 1.4"}}, "routes_in_rev-vdW-DF2": {"barrier for hopping, in the easiest direction": "Routes of this height span the whole plane. On the corrected potential one of them has 2 moves, of 1.7 and 1.6 Å, and advances by (2.6, -1.5) Å."}, "sites_and_saddles_in_rev-vdW-DF2": {"lowest site": {"nearest_neighbours_A": "1 Ti at 2.83, 2 Ti at 2.84", "height_over_the_clean_slab's_outermost_atom_A": 2.25, "most_displaced_atom_of_the_slab": "Ti, by 0.04 Å", "adatom's_Bader_charge_e": -0.69, "adatom's_Hirshfeld_moment_muB_along_the_top_layer's": -0.05, "change_in_the_work_function_eV": 0.13, "atoms_around_the_adatom_A": "Sn 0.00 0.00 0.00; Ti 0.84 -1.48 -2.26; Ti 0.84 1.50 -2.26; Ti -1.74 0.01 -2.25; N 1.71 0.01 -3.38; N -0.88 -1.48 -3.38; N -0.88 1.50 -3.38; Ti 3.40 0.01 -2.24; Ti -1.73 -2.95 -2.24; Ti -1.73 2.97 -2.24"}, "saddle of the hop": {"energy_over_the_lowest_site_eV": 0.122, "nearest_neighbours_A": "2 Ti at 2.78", "height_over_the_clean_slab's_outermost_atom_A": 2.29, "most_displaced_atom_of_the_slab": "Ti, by 0.06 Å", "adatom's_Bader_charge_e": -0.59, "adatom's_Hirshfeld_moment_muB_along_the_top_layer's": -0.07, "change_in_the_work_function_eV": 0.13, "adatom's_rough_share_of_the_motion_along_the_path": 0.99, "atoms_around_the_adatom_A": "Sn 0.00 0.00 0.00; Ti -0.04 -1.50 -2.34; Ti -0.04 1.50 -2.34; Ti 2.48 0.00 -2.26; Ti -2.61 0.00 -2.26; N 0.82 0.00 -3.46; N -1.78 -1.49 -3.40; N -1.78 1.49 -3.40"}, "other site 1": {"energy_over_the_lowest_site_eV": 0.039, "nearest_neighbours_A": "1 Ti at 2.85, 2 Ti at 2.86", "height_over_the_clean_slab's_outermost_atom_A": 2.27, "most_displaced_atom_of_the_slab": "N, by 0.07 Å", "adatom's_Bader_charge_e": -0.6, "adatom's_Hirshfeld_moment_muB_along_the_top_layer's": -0.06, "change_in_the_work_function_eV": 0.13, "atoms_around_the_adatom_A": "Sn 0.00 0.00 0.00; Ti -0.85 1.47 -2.29; Ti -0.85 -1.48 -2.29; Ti 1.70 0.00 -2.29; N 0.00 0.00 -3.44; Ti 1.72 2.97 -2.25; Ti -3.43 0.00 -2.25; Ti 1.72 -2.98 -2.25"}}, "clean_surface": {"work_function_eV": {"rev-vdW-DF2": 4.71, "r²SCAN+rVV10": 4.57, "RPBE": 4.34}, "top_layer's_d_band_centre_from_the_Fermi_level_eV": {"rev-vdW-DF2": {"Ti": 1.06}}, "largest_Hirshfeld_moment_of_an_atom_muB": {"rev-vdW-DF2": 0.62, "r²SCAN+rVV10": 0.79, "RPBE": 0.7}}, "free_atom": {"moment_muB": {"rev-vdW-DF2": 2.0, "r²SCAN+rVV10": 2.0, "RPBE": 2.0}, "has_fractional_occupations_in": ["rev-vdW-DF2"]}, "notes_on_the_results": {"doubts": ["For the lowest site and saddle of the hop, the program warned in rev-vdW-DF2 that it couldn't confirm the electronic state as the lowest.", "For the saddle of the hop and other site 1, the program warned in r²SCAN+rVV10 that it couldn't confirm the electronic state as the lowest.", "For the lowest site and saddle of the hop, the program warned in RPBE that it couldn't confirm the electronic state as the lowest."]}, "run_times": ["r²SCAN+rVV10 relaxation of a clean slab (96 atoms): 1,383 s on 16 vCPUs (AMD EPYC).", "rev-vdW-DF2 relaxation of a clean slab, 2 runs (96 atoms): 55 to 459 s each on 16 vCPUs (AMD EPYC).", "search for sites and paths on the learned potential PET-MAD-S v1.6.0 (97 atoms): 173 s on 8 vCPUs (AMD EPYC).", "rev-vdW-DF2 single points that steer the search in the DFT code, 4 runs (97 atoms): 128 to 198 s each on 16 vCPUs (AMD EPYC, Intel Xeon).", "search for sites and paths on the learned potential PET-MAD-S v1.6.0, corrected to the DFT points so far, 2 runs (97 atoms): 142 to 302 s each on 8 vCPUs (AMD EPYC).", "rev-vdW-DF2 points that settle a minimum, and its search for lower states, in the DFT code, 2 runs (97 atoms): 1,171 to 2,023 s each on 16 vCPUs (AMD EPYC, Intel Xeon).", "rev-vdW-DF2 points that settle a saddle, and its search for lower states, in the DFT code (97 atoms): 4,031 s on 16 vCPUs (Intel Xeon).", "rev-vdW-DF2 single point of a clean slab, with the search for lower states, in the DFT code (96 atoms): 538 s on 16 vCPUs (AMD EPYC).", "rev-vdW-DF2 states of a free atom in the DFT code (1 atoms): 86 s on 8 vCPUs (AMD EPYC).", "rev-vdW-DF2 single points for the adatom's vibrations in the DFT code, 2 runs (97 atoms): 695 to 862 s each on 16 vCPUs (AMD EPYC 9755).", "r²SCAN+rVV10 single point of a clean slab, with the search for lower states, in the DFT code (96 atoms): 1,180 s on 16 vCPUs (AMD EPYC).", "r²SCAN+rVV10 states of a free atom in the DFT code (1 atoms): 113 s on 8 vCPUs (AMD EPYC).", "r²SCAN+rVV10 points that settle a minimum, and its search for lower states, in the DFT code, 2 runs (97 atoms): 1,226 to 1,254 s each on 32 vCPUs (AMD EPYC).", "r²SCAN+rVV10 points that settle a saddle, and its search for lower states, in the DFT code (97 atoms): 1,968 s on 32 vCPUs (AMD EPYC).", "RPBE relaxation of a clean slab, 2 runs (96 atoms): 45 to 466 s each on 16 vCPUs (AMD EPYC).", "RPBE single point of a clean slab, with the search for lower states, in the DFT code (96 atoms): 516 s on 16 vCPUs (AMD EPYC).", "RPBE states of a free atom in the DFT code (1 atoms): 86 s on 8 vCPUs (AMD EPYC).", "RPBE points that settle a minimum, and its search for lower states, in the DFT code, 2 runs (97 atoms): 1,068 to 1,579 s each on 16 vCPUs (AMD EPYC, Intel Xeon).", "RPBE points that settle a saddle, and its search for lower states, in the DFT code (97 atoms): 2,073 s on 16 vCPUs (Intel Xeon)."]}